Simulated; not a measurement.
{"formula": "RbK2Cu2F7", "space_group": "I4/mmm", "property": "electric field gradients and quadrupole couplings", "method": {"name": "r²SCAN+U (U = 3 eV on Cu)", "program": "dft", "known_error": "In our tests on 74 crystals, none a known magnet or with a U, 83 quadrupole couplings lay typically 10% from the measured ones, but small ones can be far off, and in four salts with nearly degenerate d orbitals Fe's Mössbauer splittings were mostly 1.6 to 3 times too large."}, "notes": ["The gradients are for atoms at rest. Vzz is the tensor's principal value of largest size. A coupling is the size of eQVzz/h, for the isotope's tabulated quadrupole moment Q (Stone, IAEA, INDC(NDS)-0833, 2021). A site's number counts its element's sites in the structure's order.", "The gradients are those of the magnetic state, whose order, uneven filling of the orbitals or slight distortion can give a site a gradient or an asymmetry that the structure's symmetry forbids. Where it makes a site's atoms differ, the largest is given. An NQR line leaves out the hyperfine field of that order, which would split it.", "The remaining notes are on the crystal's structure and ground state.", "In our tests on five chlorides and bromides, the gap in r²SCAN with a U was up to 1.5 eV too narrow. We have tested no fluoride, whose gap may be several eV too narrow.", "r²SCAN+U can choose the wrong magnetic order, or give one to a crystal that really has none."], "caution": "The crystal's structure or ground state is in some doubt; see the notes after the results.", "values": {"sites": {"Rb": {"Vzz_1e21_V_per_m2": 0.085, "asymmetry": 0.0, "isotope": "87Rb", "quadrupole_coupling_size_MHz": 0.274, "highest_NQR_line_MHz": 0.137}, "K": {"Vzz_1e21_V_per_m2": -0.97, "asymmetry": 0.0, "isotope": "39K", "quadrupole_coupling_size_MHz": 1.41, "highest_NQR_line_MHz": 0.705}, "Cu": {"Vzz_1e21_V_per_m2": 30.2, "asymmetry": 0.0, "Vzz_axis": "along c (towards a neighbouring F)", "isotope": "63Cu", "quadrupole_coupling_size_MHz": 160, "highest_NQR_line_MHz": 80.2}, "F1": {"Vzz_1e21_V_per_m2": 14.4, "asymmetry": 0.0}, "F2": {"Vzz_1e21_V_per_m2": 8.93, "asymmetry": 0.0}, "F3": {"Vzz_1e21_V_per_m2": 8.96, "asymmetry": 0.07}}}, "structure": {"cell": {"a": 4.174, "c": 20.31}, "sites": [["Rb", "2a", 0, 0, 0], ["K", "4e", 0, 0, 0.1816], ["Cu", "4e", 0, 0, 0.4033], ["F", "2b", 0, 0, 0.5], ["F", "4e", 0, 0, 0.3104], ["F", "8g", 0, 0.5, 0.0971]], "relaxed_in": "r²SCAN+U (U = 3 eV on Cu)", "starting_structure": "a calculated one from the Alexandria database"}, "ground_state": {"method": "r²SCAN+U", "program": "dft", "energy_above_hull_meV_per_atom": 23, "magnetic_order": "antiferromagnetic"}, "notes_on_the_results": {"notes": ["By Löwdin's projections, Cu's d orbitals hold 9.15 electrons, and dxy + dx²−y² − (dxz + dyz)/2 − dz² is +0.81, with z along the axis of Vzz. These counts move charge from anions to cations, so they compare only between sites with like neighbours, and to about 0.03 electron. A positive imbalance makes Vzz more positive, but uneven p orbitals, which aren't counted, often outweigh it.", "The remaining notes are on the crystal's structure and ground state.", "In rougher runs, whose k-points may differ, another magnetic order lies only 2.8 meV per Cu above the one that is given, and has a gap in r²SCAN+U that is about 0.4 eV narrower.", "The electrons with a U may settle in several states, and this is the lowest that a search found in this cell."]}, "run_times": {"this_property": ["r²SCAN+U single point with electric field gradients (24 atoms, 128 k-points, spin-polarised): 23 s on 16 vCPUs (AMD EPYC).", "r²SCAN+U single point (24 atoms, 128 k-points, spin-polarised): 51 s on 16 vCPUs (Intel Xeon).", "Together these used 20 vCPU-minutes."]}}